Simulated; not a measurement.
{"formula": "Mg6PtAu", "space_group": "R-3m", "property": "orbital make-up of the electronic states", "method": {"name": "r²SCAN, with Löwdin's projections of the states", "program": "our DFT code", "known_error": "In our tests on 61 crystals, our DFT code and VASP agreed within 0.05 eV on a centre and 1 point on a share nine times in ten, but another choice of orbitals often changes a share by 10 to 60% of itself, and typically moves a centre by 0.1 eV, or by 0.3 for an early metal's d and 0.7 for a metal's p."}, "notes": ["Our DFT code projects the states on free atoms' orbitals, made orthogonal by Löwdin's method, and our own script averages over energy, so counts and shares are approximate.", "A shell's centre is the mean energy of the middle 80% of its filled states, over all its element's atoms, and its marks are the means around their 10% and 90% points. Its count includes its share of the bonds, so a formally empty shell has one too.", "Energies are from the Fermi level, and states are counted down to −12 eV. A shell may have gaps between its marks, so its centre is a mean and needn't be a level. Weight in a distant band can pull a mark far out, and the centre too.", "Densities of states are of both spins, and are converged to about 5%, except beside narrow peaks and in dips. Those at the Fermi level are averaged over about 0.1 eV, so beside a steep edge they take in its tail.", "These states are calculated without spin–orbit coupling, which would split Au 5d and Pt 5d."], "caution": "Some of these results are doubtful; see the notes after them.", "structure": {"cell": {"a": 4.664, "c": 22.872}, "sites": [["Mg", "6c", 0, 0, 0.1234], ["Mg", "6c", 0, 0, 0.2516], ["Mg", "6c", 0, 0, 0.3735], ["Pt", "3a", 0, 0, 0], ["Au", "3b", 0, 0, 0.5]], "relaxed_in": "r²SCAN", "starting_structure": "a calculated one from the Alexandria database"}, "values": {"filled_shells": {"Pt 5d": {"electrons_per_atom": 9.5, "centre_eV": -3.35, "lower_mark_eV": -4.1, "upper_mark_eV": -2.3}, "Au 5d": {"electrons_per_atom": 9.8, "centre_eV": -5.21, "lower_mark_eV": -5.6, "upper_mark_eV": -4.5}}, "states_at_the_fermi_level_per_eV_per_atom": 0.27, "mean_states_per_eV_per_atom_in_ranges_from_the_fermi_level": {"−1.5 to 0 eV": 0.33, "−0.3 to 0 eV": 0.3, "0 to 0.3 eV": 0.27, "0 to 1.5 eV": 0.25}, "shares_at_the_fermi_level_percent": {"Pt 5d": 6, "Au 5d": 1, "the rest": 92}, "states_at_the_fermi_level_per_eV_per_atom_of_its_element": {"Pt 5d": 0.13, "Au 5d": 0.032}}, "ground_state": {"method": "r²SCAN", "program": "our DFT code", "energy_above_hull_meV_per_atom": 87, "magnetic_order": "none"}, "notes_on_the_results": {"notes": ["Within 1.5 eV of the Fermi level the density of states, per eV and atom and averaged over about 0.1 eV, is highest (0.38) at −1.05 eV. Within 1.5 eV of the Fermi level it is lowest (0.23) at +0.80 eV.", "The rest of the states lies in shells that aren't named, such as most elements' outer s, or in no orbital, as between the atoms. At the Fermi level it is so large that the named shells are a poor description. Most metals' empty p shells aren't projected on, so their neighbours' counts and shares take in part of that weight."]}, "run_times": {"this_property": ["Our DFT code, r²SCAN single point with density of states (8 atoms, 9×9×9 k-mesh, 17×17×17 k-mesh for the density of states): 12 s on 16 vCPUs (AMD EPYC)."]}}